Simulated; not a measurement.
{"formula": "Ba3Ag4", "space_group": "C2/m", "property": "electric field gradients and quadrupole couplings", "method": {"name": "r²SCAN", "program": "dft", "known_error": "In our tests on 74 crystals, 83 quadrupole couplings of various elements lay typically 10% from the measured ones, and within 25% four times in five, though small ones can be far off."}, "notes": ["The gradients are for atoms at rest. Vzz is the tensor's principal value of largest size. A coupling is the size of eQVzz/h, for the isotope's tabulated quadrupole moment Q (Stone, IAEA, INDC(NDS)-0833, 2021). A site's number counts its element's sites in the structure's order."], "caution": "Some of these results are doubtful; see the notes after them.", "structure": {"cell": {"a": 12.234, "b": 4.773, "c": 17.186, "beta": 110.07}, "sites": [["Ba", "4i", 0.0293, 0, 0.2693], ["Ba", "4i", 0.1756, 0, 0.5781], ["Ba", "4i", 0.3274, 0, 0.9021], ["Ag", "4i", 0.0605, 0, 0.9442], ["Ag", "4i", 0.3241, 0, 0.2679], ["Ag", "4i", 0.3908, 0, 0.1232], ["Ag", "4i", 0.4713, 0, 0.5771]], "relaxed_in": "r²SCAN", "starting_structure": "a guess, made by putting other elements into another crystal's structure, and relaxing or resizing it with learned potentials"}, "values": {"sites": {"Ba1": {"Vzz_1e21_V_per_m2": 3.9, "asymmetry": 0.2, "Vzz_axis": "towards a neighbouring Ag", "isotope": "137Ba", "quadrupole_coupling_size_MHz": 22.2, "highest_NQR_line_MHz": 11.2}, "Ba2": {"Vzz_1e21_V_per_m2": 2.53, "asymmetry": 0.55, "Vzz_axis": "towards a neighbouring Ag", "isotope": "137Ba", "quadrupole_coupling_size_MHz": 14.4, "highest_NQR_line_MHz": 7.57}, "Ba3": {"Vzz_1e21_V_per_m2": 2.09, "asymmetry": 0.55, "Vzz_axis": "along c", "isotope": "137Ba", "quadrupole_coupling_size_MHz": 11.9, "highest_NQR_line_MHz": 6.26}, "Ag1": {"Vzz_1e21_V_per_m2": 9.0, "asymmetry": 0.2}, "Ag2": {"Vzz_1e21_V_per_m2": -5.67, "asymmetry": 0.87}, "Ag3": {"Vzz_1e21_V_per_m2": 8.39, "asymmetry": 0.1}, "Ag4": {"Vzz_1e21_V_per_m2": -4.62, "asymmetry": 0.92}}}, "ground_state": {"method": "r²SCAN", "program": "dft", "energy_above_hull_meV_per_atom": 8, "magnetic_order": "none"}, "notes_on_the_results": {"notes": ["At Ag1, Ag2, Ag3 and Ag4, a coarser mesh of k-points may change the gradient by up to a quarter, or by 0.04 × 10²¹ V/m² where it is small.", "Where the asymmetry is near 1, Vzz's sign and axis say little."]}, "run_times": {"this_property": ["r²SCAN single point with electric field gradients, 2 runs (14 atoms): 18 s (225 k-points) and 41 s (432 k-points) on 16 vCPUs (AMD EPYC)."]}}